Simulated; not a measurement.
{"formula": "BP", "space_group": "F-43m", "property": "relaxed structure and ground state", "method": {"name": "r²SCAN", "program": "VASP 6.6.1", "in_general": "The crystal is relaxed with density functional theory in VASP, a plane-wave PAW code, using r²SCAN, a meta-GGA functional, with spin. DFT starts from a learned potential's guess (PET-MAD or PET-OMat) where that lies near the starting structure, and from the starting structure too where the guess goes far. A few collinear magnetic orders are tried wherever a moment survives, and the relaxation keeps the starting symmetry unless such an order lowers it. All this is at 0 K, for perfectly ordered crystals, without zero-point energy, spin–orbit coupling, a Hubbard U or long-range dispersion forces. VASP gives the energies, forces and stresses, and our own optimiser moves the atoms and the cell, with the stress corrected for the finite cutoff."}, "values": {"volume_Å3_per_atom": 11.66, "density_g_per_cm3": 2.97, "formation_energy_eV_per_atom": -0.482, "cohesive_energy_eV_per_atom": 5.26, "band_gap_eV": 1.41, "least_direct_gap_eV": 3.59, "magnetic_order": "none"}, "structure": {"cell": {"a": 4.535}, "sites": [["B", "4a", 0, 0, 0], ["P", "4c", 0.25, 0.25, 0.25]], "relaxed_in": "r²SCAN", "starting_structure": "a measured one from the Crystallography Open Database", "before_relaxation": {"space_group": "F-43m", "cell": {"a": 4.55}, "sites": [["B", "4a", 0, 0, 0], ["P", "4c", 0.25, 0.25, 0.25]]}}, "measured": ["Measured at an unlisted temperature: a = 4.538 Å (Wyckoff, Crystal Structures, volume 1, 1963; COD 9008835). The relaxed volume is 0.2% smaller.", "The calculation began from the structure of COD 1541726 (Nature (London) 179, 1075, 1957)."], "notes_on_the_results": {"notes": ["Relaxed BP: space group F-43m, 2 atoms in the primitive cell, 11.66 Å³ per atom, 2.97 g/cm³", "Neighbours: B has 4 P at 1.96 Å. P has 4 B at 1.96 Å.", "Formation energy: −0.482 eV per atom, from α-rhombohedral B (space group R-3m) and black P (space group Cmce; measured enthalpies start from red P or else from white P, which lies higher).", "Cohesive energy: 5.26 eV per atom, from free atoms. The elements' own are B 6.16, P 3.40.", "Magnetism: no moments survive from a start with parallel spins.", "Band gap (r²SCAN): 1.41 eV, indirect, from Γ to a point near k = (0.82, 0, 0). The least direct gap is 3.59 eV, at Γ. Here k is in the reciprocal axes of the conventional cell."]}, "run_times": {"this_calculation": ["VASP, r²SCAN single point, 2 runs (2 atoms): 6 s (6×6×6 k-mesh, spin-polarised, light settings) and 7 s (9×9×9 k-mesh) on 4 vCPUs (AMD EPYC).", "The learned potential PET-OMat, finite-difference Hessian to precondition DFT's relaxation (2 atoms): 8 s on 4 vCPUs (AMD EPYC).", "VASP, r²SCAN relaxation (2 atoms, 6×6×6 k-mesh, 2 steps): 9 s on 4 vCPUs (AMD EPYC).", "VASP, r²SCAN single point with band energies (2 atoms, 7×7×7 k-mesh, bands at 116 k-points): 14 s on 4 vCPUs (AMD EPYC).", "Together these used 2.9 vCPU-minutes."]}}